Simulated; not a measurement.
{"material": "Ni₃Al on β-Ga₂O₃(010)", "family": "contacts to zinc oxide and gallium oxide", "design": {"semiconductor": "beta-Ga2O3", "face": "(010)", "contact": "Ni3Al"}, "name": "Ni₃Al on β-Ga₂O₃(010)", "semiconductor": "beta-Ga2O3", "semiconductor_face": "(010)", "contact": "Ni3Al", "contact_structure": "Cu₃Au type", "contact_space_group": "Pm-3m", "spin": "parallel moments", "terminating_element": null, "segregated_element": null, "method": "Periodic cells of alternating semiconductor and contact, each with two interfaces and its own orientation of the contact, which takes the strain. The learned potential PET-MAD chose each cell's endings and arrangement. The DFT code then relaxed all but the semiconductor's middle in r²SCAN (PAW, 480 eV). A barrier joins r²SCAN's Fermi level to the bulk's HSE06 band edges through the electrostatic potential in that middle. It and the interface energy are means of the cell's two interfaces. The interface energy is against the bulk semiconductor and the strained contact, whose strain energy is the learned potential's, at the chemical potentials given, which are in the middle of any range that is left free, and against the pure element for any added atoms. That with no reservoir has each cell at the potentials that favour it least, of those that the two crystals allow. A relaxation has settled once its forces are under 0.12 eV/Å and the next step promises under 0.03 eV, or once they are under 0.35 eV/Å and two steps have gained under 0.03 eV.", "check_against_measurements": {"summary": "This method failed its comparison with measurements on such contacts. Against published electron barriers of 28 contacts on ZnO and β-Ga₂O₃, it was 0.57 eV off (root mean square), and 0.28 eV too low on average. The difference between two contacts was 0.75 eV off, which is worse than the 0.25 eV of predicting none, as it makes barriers vary with the metal far more than measured ones do. Compounds and interface energies are unchecked. That comparison came before the search was made to favour stoichiometric faces, and a rerun of most of its cases was still worse than predicting none. The calculated gaps of ZnO and β-Ga₂O₃ are only 2.50 and 4.19 eV, against a measured 3.35 (as quoted in Allen's thesis, University of Canterbury, 2008) and 4.88 (as quoted by Mock et al., Physical Review B 96, 245205, 2017), so hole barriers are probably too low. So these values are this method's, and aren't known to be a real contact's.", "properties": {}}, "notes": ["every interface is clean and at 0 K; the search lets the outer 3 to 4 Å of each crystal mix, which for a reactive metal can take up most or all of the contact, as that may be only 11 Å thick", "the search is short and can miss the lowest arrangement, and the barriers have no image lowering or band bending", "the k-mesh is shifted to leave out the zone's centre, so states at a band's very edge aren't sampled; a negative barrier means that the Fermi level lies in the band, and its size is rough", "in choosing the cells, any more or less O than a stoichiometric face has was priced at whichever end of the semiconductor's range of chemical potentials favours it least", "the learned potential has no spin; in r²SCAN the moments were set parallel and no other order was tried, though the real crystal may be antiferromagnetic or nonmagnetic"], "caution": "Some of these results are doubtful; see the notes after them.", "electron_barrier_eV": 0.41, "hole_barrier_eV": 3.78, "hse06_band_gap_eV": 4.19, "interface_energy_J_per_m2": 1.1, "interface_energy_with_no_reservoir_J_per_m2": 1.78, "values_are": "means over the cells", "cells_without_a_result": 0, "barrier_standard_error_eV": 0.19, "barrier_standard_error_is": "from the 0.27 eV by which such a contact's cells usually scatter", "chemical_potentials_against_the_elements_eV": {"Ga": -2.61, "O": -1.74, "Ni": -0.28, "Al": -0.85}, "cells": [{"contact_face": "(110)", "contact_strains_percent": [5.3, -6.6], "area_angstrom2": 69.1, "formula": "Al26Ga64Ni59O96", "electron_barrier_eV": 0.53, "hole_barrier_eV": 3.66, "interface_energy_J_per_m2": 1.11, "rough_electron_barriers_at_the_semiconductors_upper_and_lower_faces_from_the_field_in_its_middle_eV": [0.36, 0.7], "k_mesh": [6, 2, 1], "largest_force_eV_per_angstrom": 0.078, "relaxation_settled": true, "thickest_mixed_layer_angstrom": 2.5, "contact_atoms": 85, "contact_atoms_over_3.6_angstrom_from_the_semiconductors": 53, "structure_from_the_learned_potential": {"lattice_angstrom": [[5.808, 0.0, 0.0], [2.884, 11.902, 0.0], [-0.819, 1.431, 38.375]], "species": ["Al", "Al", "Ni", "Ni", "Al", "Al", "Ni", "Ni", "Ni", "Ni", "Ni", "Ni", "Ni", "Ni", "Ni", "Ni", "Ni", "Ga", "Al", "Al", "Al", "Al", "Ga", "O", "Ga", "O", "O", "O", "Ga", "O", "O", "Al", "O", "O", "O", "O", "O", "O", "Ga", "Ga", "Ga", "Ga", "O", "O", "Ga", "Ga", "Ga", "O", "O", "O", "O", "Ga", "O", "O", "O", "O", "Ga", "O", "O", "Ga", "Ga", "Ga", "Ga", "Ga", "Ga", "Ga", "O", "O", "O", "O", "O", "O", "Ga", "Ga", "Ga", "Ga", "O", "O", "O", "O", "O", "O", "Ga", "Ga", "Ga", "Ga", "O", "O", "O", "O", "O", "O", "Ga", "Ga", "Ga", "Ga", "O", "O", "O", "O", "O", "O", "Ga", "Ga", "Ga", "Ga", "O", "O", "O", "O", "O", "O", "Ga", "Ga", "Ga", "Ga", "O", "O", "O", "O", "O", "O", "Ga", "Ga", "Ga", "Ga", "O", "O", "O", "O", "O", "O", "Ga", "Ga", "Ga", "Ga", "O", "O", "O", "O", "O", "O", "Ga", "Ga", "Ga", "Ga", "O", "O", "O", "O", "O", "O", "Ga", "Ga", "O", "O", "O", "O", "Ga", "Ga", "O", "O", "Ga", "Ga", "O", "O", "Ga", "Ga", "O", "O", "O", "O", "Ga", "Ga", "O", "O", "O", "O", "O", "O", "Ga", "Ga", "Al", "Al", "Al", "Al", "Al", "Ni", "Ni", "Ni", "Ni", "Ni", "Ni", "Ni", "Ni", "Ni", "Ni", "Ni", "Ni", "Al", "Ni", "Ni", "Al", "Al", "Al", "Ni", "Ni", "Ni", "Ni", "Ni", "Ni", "Ni", "Ni", "Ni", "Ni", "Ni", "Ni", "Al", "Al", "Al", "Al", "Ni", "Ni", "Ni", "Ni", "Ni", "Ni", "Ni", "Ni", "Ni", "Ni", "Ni", "Ni", "Al", "Al", "Al", "Al", "Ni", "Ni", "Ni", "Ni", "Ni", "Ni", "Ni", "Ni"], "cartesian_positions_angstrom": [[5.466, 0.051, -16.446], [4.855, 8.979, -16.338], [5.214, 4.54, -16.265], [3.039, 7.443, -16.234], [3.314, 3.037, -16.267], [7.058, 5.967, -16.187], [1.446, 1.596, -16.072], [6.578, 10.46, -15.846], [5.062, 6.807, -15.096], [3.476, 0.861, -15.082], [2.912, 9.702, -15.044], [5.266, 2.441, -14.991], [3.294, 5.147, -14.994], [6.931, 8.142, -14.882], [1.398, 3.814, -14.863], [4.524, 11.386, -14.658], [4.902, 8.94, -13.979], [5.341, 0.197, -13.969], [5.35, 4.81, -13.837], [3.075, 7.326, -13.804], [1.547, 1.854, -13.52], [7.146, 9.82, -13.237], [2.25, 4.529, -12.736], [2.762, 6.322, -12.332], [4.242, 10.912, -12.313], [5.705, 5.601, -12.25], [2.758, 1.98, -12.218], [6.029, 1.986, -12.184], [5.664, 7.565, -12.163], [2.619, 9.973, -11.956], [5.913, 10.113, -11.971], [4.376, 1.961, -11.572], [1.671, 3.958, -10.825], [6.969, 7.914, -10.704], [4.322, 11.868, -10.679], [4.331, 3.575, -10.667], [4.468, 7.866, -10.677], [4.347, 0.413, -10.633], [2.809, 7.114, -10.656], [1.463, 1.862, -10.614], [5.78, 4.707, -10.62], [7.209, 10.356, -10.518], [2.871, 5.968, -9.204], [5.793, 5.826, -9.181], [2.993, 4.057, -9.164], [5.71, 7.814, -9.157], [4.299, 10.853, -9.141], [5.899, 9.891, -9.12], [2.66, 10.024, -9.113], [2.77, 2.094, -9.107], [6.03, 2.046, -9.098], [4.414, 1.175, -8.962], [7.114, 7.989, -7.672], [4.505, 7.889, -7.651], [4.188, 3.978, -7.63], [4.371, 11.875, -7.607], [2.894, 7.003, -7.639], [1.6, 3.92, -7.624], [4.305, 0.067, -7.542], [5.8, 4.857, -7.602], [7.308, 10.007, -7.561], [1.392, 1.912, -7.558], [4.334, 10.829, -6.079], [4.358, 1.113, -6.024], [2.984, 4.085, -6.068], [5.694, 7.824, -6.074], [2.733, 9.925, -6.087], [5.959, 1.999, -6.08], [5.915, 9.821, -6.11], [2.769, 2.082, -6.088], [2.856, 6.008, -6.101], [5.845, 5.9, -6.095], [5.802, 4.873, -4.557], [2.89, 7.029, -4.557], [7.328, 10.013, -4.557], [1.364, 1.888, -4.557], [4.192, 3.996, -4.557], [4.5, 7.906, -4.557], [1.58, 3.888, -4.557], [7.111, 8.013, -4.557], [4.309, 0.045, -4.557], [4.382, 11.857, -4.557], [4.339, 10.824, -3.038], [4.352, 1.078, -3.038], [2.982, 4.062, -3.038], [5.709, 7.839, -3.038], [2.729, 9.947, -3.038], [5.962, 1.955, -3.038], [5.926, 9.839, -3.038], [2.766, 2.062, -3.038], [2.847, 5.996, -3.038], [5.844, 5.906, -3.038], [5.802, 4.873, -1.519], [2.89, 7.029, -1.519], [7.328, 10.013, -1.519], [1.364, 1.888, -1.519], [4.192, 3.996, -1.519], [4.5, 7.906, -1.519], [1.58, 3.888, -1.519], [7.111, 8.013, -1.519], [4.309, 0.045, -1.519], [4.382, 11.857, -1.519], [4.339, 10.824, 0.0], [4.352, 1.078, 0.0], [2.982, 4.062, 0.0], [5.709, 7.839, 0.0], [2.729, 9.947, 0.0], [5.962, 1.955, 0.0], [5.926, 9.839, 0.0], [2.766, 2.062, 0.0], [2.847, 5.996, 0.0], [5.844, 5.906, 0.0], [5.802, 4.873, 1.519], [2.89, 7.029, 1.519], [7.328, 10.013, 1.519], [1.364, 1.888, 1.519], [4.192, 3.996, 1.519], [4.5, 7.906, 1.519], [1.58, 3.888, 1.519], [7.111, 8.013, 1.519], [4.309, 0.045, 1.519], [4.382, 11.857, 1.519], [4.339, 10.824, 3.038], [4.352, 1.078, 3.038], [2.982, 4.062, 3.038], [5.709, 7.839, 3.038], [2.729, 9.947, 3.038], [5.962, 1.955, 3.038], [5.926, 9.839, 3.038], [2.766, 2.062, 3.038], [2.847, 5.996, 3.038], [5.844, 5.906, 3.038], [5.802, 4.873, 4.557], [2.89, 7.029, 4.557], [7.328, 10.013, 4.557], [1.364, 1.888, 4.557], [4.192, 3.996, 4.557], [4.5, 7.906, 4.557], [1.58, 3.888, 4.557], [7.111, 8.013, 4.557], [4.309, 0.045, 4.557], [4.382, 11.857, 4.557], [4.34, 10.834, 6.078], [4.351, 1.068, 6.078], [2.978, 4.079, 6.046], [5.713, 7.824, 6.044], [2.728, 9.962, 6.093], [5.963, 1.942, 6.091], [5.926, 9.854, 6.092], [2.765, 2.047, 6.093], [2.856, 6.013, 6.106], [5.842, 5.89, 6.105], [1.387, 1.87, 7.557], [7.303, 10.034, 7.557], [7.099, 8.017, 7.586], [1.593, 3.886, 7.585], [4.497, 7.959, 7.579], [4.194, 3.944, 7.58], [5.801, 4.837, 7.621], [2.889, 7.066, 7.623], [4.395, 11.828, 7.655], [4.298, 0.076, 7.655], [5.708, 7.714, 9.026], [2.983, 4.19, 9.028], [5.966, 1.936, 9.095], [2.723, 9.969, 9.096], [4.374, 10.732, 9.129], [4.314, 1.173, 9.128], [5.988, 9.832, 9.132], [2.701, 2.072, 9.132], [5.802, 5.818, 9.171], [2.894, 6.087, 9.174], [7.347, 9.807, 10.541], [1.338, 2.104, 10.542], [7.071, 7.858, 10.521], [1.621, 4.049, 10.521], [4.567, 7.846, 10.616], [4.126, 4.056, 10.618], [4.46, 11.326, 10.902], [4.231, 0.57, 10.897], [2.941, 6.941, 10.886], [5.752, 4.967, 10.885], [5.795, 7.569, 11.943], [2.899, 4.327, 11.943], [5.788, 11.899, 12.014], [3.734, 10.351, 12.304], [4.965, 1.536, 12.302], [0.917, 3.003, 12.626], [7.777, 8.885, 12.61], [2.427, 6.533, 13.148], [6.254, 5.358, 13.149], [5.788, 9.81, 13.434], [2.904, 2.072, 13.428], [1.001, 0.689, 13.582], [7.691, 11.194, 13.561], [4.028, 8.221, 13.586], [4.661, 3.661, 13.593], [6.191, 7.487, 14.416], [2.49, 4.396, 14.41], [4.339, 5.942, 14.567], [3.922, 10.445, 14.783], [4.768, 1.432, 14.773], [2.902, -0.012, 14.88], [0.77, 2.907, 14.935], [7.912, 8.975, 14.912], [7.77, 11.164, 16.059], [4.177, 8.152, 15.962], [6.321, 5.223, 15.752], [2.749, 2.205, 15.988], [5.938, 9.676, 16.007], [2.36, 6.665, 15.753], [4.512, 3.729, 15.97], [0.921, 0.716, 16.097], [2.904, -0.007, 17.351], [2.171, 8.906, 17.26], [4.344, 5.94, 17.105], [0.71, 2.978, 17.293], [3.976, 10.396, 17.238], [6.194, 7.403, 17.067], [2.49, 4.482, 17.045], [4.719, 1.49, 17.21], [5.995, 9.649, 18.489], [2.363, 6.671, 18.34], [4.494, 3.734, 18.412], [0.911, 0.738, 18.566], [4.202, 8.146, 18.4], [6.328, 5.213, 18.356], [2.693, 2.242, 18.45], [7.791, 11.147, 18.489], [3.995, 10.392, 19.665], [6.193, 7.407, 19.63], [2.499, 4.468, 19.59], [4.686, 1.487, 19.613], [2.198, 8.887, 19.69], [4.352, 5.936, 19.613], [0.667, 2.994, 19.756], [2.89, -0.008, 19.866], [4.21, 8.141, 20.852], [6.347, 5.209, 20.904], [2.645, 2.276, 20.888], [7.787, 11.133, 20.911], [2.378, 6.663, 20.863], [4.484, 3.756, 20.894], [0.909, 0.748, 21.106], [6.016, 9.618, 20.978]]}, "structure_relaxed_in_r2scan": {"lattice_angstrom": [[5.808, 0.0, 0.0], [2.884, 11.902, 0.0], [-0.815, 1.426, 38.377]], "species": ["Al", "Al", "Ni", "Ni", "Al", "Al", "Ni", "Ni", "Ni", "Ni", "Ni", "Ni", "Ni", "Ni", "Ni", "Ni", "Ni", "Ga", "Al", "Al", "Al", "Al", "Ga", "O", "Ga", "O", "O", "O", "Ga", "O", "O", "Al", "O", "O", "O", "O", "O", "O", "Ga", "Ga", "Ga", "Ga", "O", "O", "Ga", "Ga", "Ga", "O", "O", "O", "O", "Ga", "O", "O", "O", "O", "Ga", "O", "O", "Ga", "Ga", "Ga", "Ga", "Ga", "Ga", "Ga", "O", "O", "O", "O", "O", "O", "Ga", "Ga", "Ga", "Ga", "O", "O", "O", "O", "O", "O", "Ga", "Ga", "Ga", "Ga", "O", "O", "O", "O", "O", "O", "Ga", "Ga", "Ga", "Ga", "O", "O", "O", "O", "O", "O", "Ga", "Ga", "Ga", "Ga", "O", "O", "O", "O", "O", "O", "Ga", "Ga", "Ga", "Ga", "O", "O", "O", "O", "O", "O", "Ga", "Ga", "Ga", "Ga", "O", "O", "O", "O", "O", "O", "Ga", "Ga", "Ga", "Ga", "O", "O", "O", "O", "O", "O", "Ga", "Ga", "Ga", "Ga", "O", "O", "O", "O", "O", "O", "Ga", "Ga", "O", "O", "O", "O", "Ga", "Ga", "O", "O", "Ga", "Ga", "O", "O", "Ga", "Ga", "O", "O", "O", "O", "Ga", "Ga", "O", "O", "O", "O", "O", "O", "Ga", "Ga", "Al", "Al", "Al", "Al", "Al", "Ni", "Ni", "Ni", "Ni", "Ni", "Ni", "Ni", "Ni", "Ni", "Ni", "Ni", "Ni", "Al", "Ni", "Ni", "Al", "Al", "Al", "Ni", "Ni", "Ni", "Ni", "Ni", "Ni", "Ni", "Ni", "Ni", "Ni", "Ni", "Ni", "Al", "Al", "Al", "Al", "Ni", "Ni", "Ni", "Ni", "Ni", "Ni", "Ni", "Ni", "Ni", "Ni", "Ni", "Ni", "Al", "Al", "Al", "Al", "Ni", "Ni", "Ni", "Ni", "Ni", "Ni", "Ni", "Ni"], "cartesian_positions_angstrom": [[5.423, 0.064, -16.519], [4.868, 8.982, -16.375], [5.226, 4.549, -16.326], [3.059, 7.464, -16.265], [3.297, 3.061, -16.318], [7.079, 5.974, -16.205], [1.418, 1.593, -16.08], [6.566, 10.474, -15.794], [5.105, 6.834, -15.14], [3.461, 0.891, -15.164], [2.932, 9.749, -15.075], [5.254, 2.454, -15.034], [3.332, 5.212, -15.103], [6.982, 8.164, -14.893], [1.378, 3.806, -14.941], [4.553, 11.446, -14.622], [4.957, 8.976, -14.028], [5.325, 0.195, -14.052], [5.357, 4.842, -13.87], [3.134, 7.377, -13.852], [1.508, 1.893, -13.498], [7.159, 9.84, -13.227], [2.359, 4.646, -13.024], [2.754, 6.391, -12.367], [4.266, 10.911, -12.327], [5.707, 5.603, -12.252], [2.738, 1.977, -12.203], [6.018, 2.036, -12.148], [5.666, 7.595, -12.192], [2.634, 9.99, -11.939], [5.952, 10.151, -11.925], [4.358, 1.974, -11.578], [1.652, 3.9, -10.667], [6.964, 7.914, -10.689], [4.313, 11.894, -10.68], [4.336, 3.565, -10.62], [4.468, 7.869, -10.677], [4.346, 0.436, -10.61], [2.807, 7.125, -10.675], [1.449, 1.901, -10.609], [5.798, 4.701, -10.633], [7.231, 10.392, -10.516], [2.867, 5.987, -9.207], [5.779, 5.835, -9.178], [2.982, 4.059, -9.2], [5.7, 7.817, -9.183], [4.311, 10.883, -9.156], [5.907, 9.902, -9.094], [2.672, 10.043, -9.1], [2.77, 2.081, -9.043], [6.03, 2.023, -9.048], [4.41, 1.188, -8.946], [7.112, 7.997, -7.648], [4.505, 7.886, -7.645], [4.175, 3.999, -7.625], [4.375, 11.871, -7.592], [2.893, 6.997, -7.649], [1.588, 3.924, -7.575], [4.308, 0.058, -7.529], [5.793, 4.865, -7.614], [7.308, 10.006, -7.571], [1.402, 1.914, -7.558], [4.334, 10.825, -6.089], [4.359, 1.109, -6.033], [2.977, 4.088, -6.095], [5.696, 7.826, -6.099], [2.729, 9.932, -6.07], [5.965, 1.983, -6.059], [5.919, 9.822, -6.082], [2.771, 2.079, -6.055], [2.855, 6.016, -6.093], [5.834, 5.903, -6.086], [5.802, 4.873, -4.557], [2.89, 7.029, -4.557], [7.328, 10.013, -4.557], [1.364, 1.888, -4.557], [4.192, 3.996, -4.557], [4.5, 7.906, -4.557], [1.58, 3.888, -4.557], [7.111, 8.013, -4.557], [4.309, 0.045, -4.557], [4.382, 11.857, -4.557], [4.339, 10.824, -3.038], [4.352, 1.078, -3.038], [2.982, 4.062, -3.038], [5.709, 7.839, -3.038], [2.729, 9.947, -3.038], [5.962, 1.955, -3.038], [5.926, 9.839, -3.038], [2.766, 2.062, -3.038], [2.847, 5.996, -3.038], [5.844, 5.906, -3.038], [5.802, 4.873, -1.519], [2.89, 7.029, -1.519], [7.328, 10.013, -1.519], [1.364, 1.888, -1.519], [4.192, 3.996, -1.519], [4.5, 7.906, -1.519], [1.58, 3.888, -1.519], [7.111, 8.013, -1.519], [4.309, 0.045, -1.519], [4.382, 11.857, -1.519], [4.339, 10.824, 0.0], [4.352, 1.078, 0.0], [2.982, 4.062, 0.0], [5.709, 7.839, 0.0], [2.729, 9.947, 0.0], [5.962, 1.955, 0.0], [5.926, 9.839, 0.0], [2.766, 2.062, 0.0], [2.847, 5.996, 0.0], [5.844, 5.906, 0.0], [5.802, 4.873, 1.519], [2.89, 7.029, 1.519], [7.328, 10.013, 1.519], [1.364, 1.888, 1.519], [4.192, 3.996, 1.519], [4.5, 7.906, 1.519], [1.58, 3.888, 1.519], [7.111, 8.013, 1.519], [4.309, 0.045, 1.519], [4.382, 11.857, 1.519], [4.339, 10.824, 3.038], [4.352, 1.078, 3.038], [2.982, 4.062, 3.038], [5.709, 7.839, 3.038], [2.729, 9.947, 3.038], [5.962, 1.955, 3.038], [5.926, 9.839, 3.038], [2.766, 2.062, 3.038], [2.847, 5.996, 3.038], [5.844, 5.906, 3.038], [5.802, 4.873, 4.557], [2.89, 7.029, 4.557], [7.328, 10.013, 4.557], [1.364, 1.888, 4.557], [4.192, 3.996, 4.557], [4.5, 7.906, 4.557], [1.58, 3.888, 4.557], [7.111, 8.013, 4.557], [4.309, 0.045, 4.557], [4.382, 11.857, 4.557], [4.337, 10.838, 6.092], [4.355, 1.064, 6.091], [2.975, 4.071, 6.057], [5.717, 7.831, 6.057], [2.719, 9.977, 6.084], [5.973, 1.925, 6.085], [5.927, 9.864, 6.068], [2.765, 2.038, 6.069], [2.856, 6.01, 6.09], [5.836, 5.892, 6.09], [1.392, 1.867, 7.579], [7.3, 10.034, 7.577], [7.095, 8.018, 7.546], [1.596, 3.883, 7.547], [4.493, 7.957, 7.558], [4.199, 3.944, 7.558], [5.807, 4.837, 7.617], [2.884, 7.065, 7.617], [4.387, 11.822, 7.656], [4.306, 0.08, 7.655], [5.691, 7.699, 9.024], [3.0, 4.203, 9.024], [5.983, 1.927, 9.109], [2.712, 9.972, 9.104], [4.363, 10.741, 9.156], [4.33, 1.16, 9.155], [5.978, 9.844, 9.109], [2.716, 2.058, 9.112], [5.787, 5.809, 9.146], [2.902, 6.093, 9.146], [7.319, 9.765, 10.563], [1.377, 2.141, 10.57], [7.055, 7.829, 10.431], [1.634, 4.074, 10.431], [4.576, 7.83, 10.602], [4.112, 4.073, 10.604], [4.46, 11.34, 10.91], [4.234, 0.545, 10.904], [2.93, 6.952, 10.893], [5.759, 4.95, 10.893], [5.818, 7.567, 11.939], [2.866, 4.332, 11.938], [5.787, 11.896, 12.071], [3.732, 10.366, 12.326], [4.966, 1.517, 12.318], [0.911, 2.996, 12.65], [7.773, 8.896, 12.634], [2.414, 6.535, 13.124], [6.264, 5.358, 13.127], [5.785, 9.809, 13.397], [2.902, 2.078, 13.374], [0.993, 0.687, 13.603], [7.696, 11.199, 13.58], [4.027, 8.237, 13.587], [4.654, 3.65, 13.588], [6.192, 7.501, 14.398], [2.481, 4.384, 14.39], [4.337, 5.942, 14.495], [3.922, 10.446, 14.779], [4.764, 1.435, 14.758], [2.899, -0.01, 14.887], [0.752, 2.908, 14.958], [7.918, 8.982, 14.932], [7.766, 11.164, 16.075], [4.174, 8.152, 15.962], [6.298, 5.233, 15.705], [2.74, 2.207, 15.947], [5.941, 9.678, 15.988], [2.375, 6.661, 15.695], [4.506, 3.732, 15.967], [0.921, 0.722, 16.126], [2.906, 0.0, 17.372], [2.17, 8.908, 17.27], [4.339, 5.94, 17.069], [0.702, 2.985, 17.31], [3.984, 10.396, 17.212], [6.204, 7.395, 17.007], [2.467, 4.495, 16.977], [4.712, 1.497, 17.17], [5.998, 9.651, 18.473], [2.358, 6.672, 18.286], [4.48, 3.743, 18.388], [0.913, 0.74, 18.593], [4.204, 8.14, 18.378], [6.319, 5.217, 18.314], [2.68, 2.255, 18.404], [7.797, 11.145, 18.477], [4.002, 10.384, 19.633], [6.197, 7.4, 19.586], [2.479, 4.477, 19.53], [4.663, 1.483, 19.556], [2.201, 8.882, 19.685], [4.347, 5.934, 19.577], [0.639, 2.994, 19.767], [2.877, -0.009, 19.909], [4.223, 8.136, 20.815], [6.342, 5.21, 20.862], [2.623, 2.291, 20.822], [7.799, 11.132, 20.88], [2.378, 6.665, 20.797], [4.458, 3.765, 20.854], [0.899, 0.751, 21.155], [6.027, 9.609, 20.959]]}}, {"contact_face": "(110)", "contact_strains_percent": [5.1, -6.5], "area_angstrom2": 69.1, "formula": "Al25Ga60Ni59O91", "electron_barrier_eV": 0.29, "hole_barrier_eV": 3.9, "interface_energy_J_per_m2": 1.1, "rough_electron_barriers_at_the_semiconductors_upper_and_lower_faces_from_the_field_in_its_middle_eV": [0.41, 0.16], "k_mesh": [6, 2, 1], "largest_force_eV_per_angstrom": 0.098, "relaxation_settled": true, "thickest_mixed_layer_angstrom": 2.2, "contact_atoms": 84, "contact_atoms_over_3.6_angstrom_from_the_semiconductors": 50, "structure_from_the_learned_potential": {"lattice_angstrom": [[5.808, 0.0, 0.0], [2.884, 11.902, 0.0], [1.347, 5.481, 36.717]], "species": ["Al", "Al", "Ni", "Ni", "Al", "Ni", "Ni", "Al", "Ni", "Ni", "Ni", "Ni", "Ni", "Ni", "Ni", "Al", "Al", "Al", "Al", "Al", "Ga", "Ga", "O", "O", "Ga", "O", "Ga", "O", "O", "O", "O", "O", "Ga", "Ga", "O", "O", "O", "O", "Ga", "Ga", "O", "Ga", "Ga", "O", "O", "Ga", "O", "O", "Ga", "O", "O", "O", "O", "O", "Ga", "O", "O", "Ga", "Ga", "Ga", "Ga", "Ga", "Ga", "Ga", "O", "O", "O", "O", "O", "O", "Ga", "Ga", "Ga", "Ga", "O", "O", "O", "O", "O", "O", "Ga", "Ga", "Ga", "Ga", "O", "O", "O", "O", "O", "O", "Ga", "Ga", "Ga", "Ga", "O", "O", "O", "O", "O", "O", "Ga", "Ga", "Ga", "Ga", "O", "O", "O", "O", "O", "O", "Ga", "Ga", "Ga", "Ga", "O", "O", "O", "O", "O", "O", "Ga", "Ga", "Ga", "Ga", "O", "O", "O", "O", "O", "O", "Ga", "Ga", "Ga", "Ga", "O", "O", "O", "O", "O", "O", "Ga", "Ga", "Ga", "Ga", "O", "O", "O", "O", "O", "O", "Ga", "O", "Ga", "Ga", "O", "O", "O", "Ga", "O", "O", "Al", "Ga", "O", "O", "O", "O", "O", "Ga", "Ga", "O", "Al", "O", "Al", "Al", "Ni", "Ga", "Ni", "Ni", "Ni", "Ni", "Ni", "Ni", "Ni", "Ni", "Ni", "Ni", "Ni", "Ni", "Ni", "Al", "Ni", "Al", "Al", "Ni", "Al", "Ni", "Ni", "Ni", "Ni", "Ni", "Ni", "Ni", "Ni", "Ni", "Ni", "Ni", "Ni", "Al", "Al", "Al", "Al", "Ni", "Ni", "Ni", "Ni", "Ni", "Ni", "Ni", "Ni", "Ni", "Ni", "Ni", "Ni", "Al", "Al", "Al", "Al", "Ni", "Ni", "Ni", "Ni", "Ni", "Ni", "Ni", "Ni"], "cartesian_positions_angstrom": [[4.217, 2.178, -15.876], [4.877, 11.102, -15.872], [2.252, 3.664, -15.904], [0.287, 0.86, -15.788], [6.18, 5.185, -15.778], [6.691, 9.671, -15.732], [4.431, 6.668, -15.706], [2.661, 8.202, -15.682], [2.357, 5.854, -14.825], [2.927, 10.659, -14.69], [4.64, 8.92, -14.551], [6.148, 3.12, -14.564], [3.795, 0.033, -14.51], [3.992, 4.135, -14.458], [6.409, 7.472, -14.401], [2.345, 1.999, -14.086], [5.649, 0.902, -13.517], [7.114, 9.624, -13.361], [4.395, 6.078, -13.34], [1.622, 4.929, -12.689], [4.031, 10.41, -12.64], [4.251, 3.21, -12.354], [2.934, 6.127, -12.213], [2.653, 2.011, -12.19], [3.266, 0.178, -12.158], [5.827, 5.766, -12.136], [5.787, 7.86, -12.027], [5.832, 9.903, -12.006], [5.607, 1.886, -12.046], [2.53, 9.55, -11.972], [4.404, 11.821, -10.968], [1.463, 3.993, -11.002], [1.26, 1.958, -10.761], [2.883, 7.08, -10.632], [4.527, 7.85, -10.596], [7.155, 11.843, -10.616], [4.23, 3.923, -10.601], [7.045, 7.917, -10.513], [5.744, 4.901, -10.466], [7.32, 9.955, -10.427], [2.722, 2.098, -9.266], [4.366, 10.896, -9.286], [4.329, 1.114, -9.197], [5.964, 1.96, -9.201], [2.848, 5.959, -9.151], [2.991, 4.046, -9.113], [5.904, 9.833, -9.084], [2.798, 9.94, -9.065], [5.679, 7.841, -9.001], [5.83, 5.909, -9.002], [4.399, 11.868, -7.698], [4.315, 0.097, -7.648], [1.569, 3.862, -7.669], [4.183, 3.943, -7.602], [2.862, 6.999, -7.593], [7.115, 8.028, -7.588], [4.462, 7.897, -7.553], [1.348, 1.875, -7.629], [7.346, 10.058, -7.544], [5.788, 4.818, -7.518], [4.353, 10.867, -6.115], [4.35, 1.079, -6.077], [2.981, 4.043, -6.046], [5.704, 7.849, -6.039], [2.745, 9.98, -6.079], [5.962, 1.964, -6.111], [5.929, 9.861, -6.103], [2.757, 2.058, -6.117], [2.834, 5.97, -6.083], [5.852, 5.907, -6.069], [5.802, 4.873, -4.557], [2.89, 7.029, -4.557], [7.328, 10.013, -4.557], [1.364, 1.888, -4.557], [4.192, 3.996, -4.557], [4.5, 7.906, -4.557], [1.58, 3.888, -4.557], [7.111, 8.013, -4.557], [4.309, 0.045, -4.557], [4.382, 11.857, -4.557], [4.339, 10.824, -3.038], [4.352, 1.078, -3.038], [2.982, 4.062, -3.038], [5.709, 7.839, -3.038], [2.729, 9.947, -3.038], [5.962, 1.955, -3.038], [5.926, 9.839, -3.038], [2.766, 2.062, -3.038], [2.847, 5.996, -3.038], [5.844, 5.906, -3.038], [5.802, 4.873, -1.519], [2.89, 7.029, -1.519], [7.328, 10.013, -1.519], [1.364, 1.888, -1.519], [4.192, 3.996, -1.519], [4.5, 7.906, -1.519], [1.58, 3.888, -1.519], [7.111, 8.013, -1.519], [4.309, 0.045, -1.519], [4.382, 11.857, -1.519], [4.339, 10.824, 0.0], [4.352, 1.078, 0.0], [2.982, 4.062, 0.0], [5.709, 7.839, 0.0], [2.729, 9.947, 0.0], [5.962, 1.955, 0.0], [5.926, 9.839, 0.0], [2.766, 2.062, 0.0], [2.847, 5.996, 0.0], [5.844, 5.906, 0.0], [5.802, 4.873, 1.519], [2.89, 7.029, 1.519], [7.328, 10.013, 1.519], [1.364, 1.888, 1.519], [4.192, 3.996, 1.519], [4.5, 7.906, 1.519], [1.58, 3.888, 1.519], [7.111, 8.013, 1.519], [4.309, 0.045, 1.519], [4.382, 11.857, 1.519], [4.339, 10.824, 3.038], [4.352, 1.078, 3.038], [2.982, 4.062, 3.038], [5.709, 7.839, 3.038], [2.729, 9.947, 3.038], [5.962, 1.955, 3.038], [5.926, 9.839, 3.038], [2.766, 2.062, 3.038], [2.847, 5.996, 3.038], [5.844, 5.906, 3.038], [5.802, 4.873, 4.557], [2.89, 7.029, 4.557], [7.328, 10.013, 4.557], [1.364, 1.888, 4.557], [4.192, 3.996, 4.557], [4.5, 7.906, 4.557], [1.58, 3.888, 4.557], [7.111, 8.013, 4.557], [4.309, 0.045, 4.557], [4.382, 11.857, 4.557], [4.348, 10.848, 6.114], [4.333, 1.07, 6.118], [2.963, 4.068, 5.991], [5.712, 7.828, 6.032], [2.736, 9.962, 6.11], [5.946, 1.954, 6.085], [5.931, 9.838, 6.09], [2.74, 2.048, 6.087], [2.859, 6.009, 6.102], [5.867, 5.906, 6.084], [7.305, 10.108, 7.526], [4.194, 3.952, 7.479], [1.322, 1.827, 7.57], [5.798, 4.83, 7.575], [7.193, 8.028, 7.641], [1.582, 3.9, 7.598], [4.526, 7.924, 7.596], [2.931, 7.005, 7.649], [4.398, 11.817, 7.688], [4.351, 0.117, 7.717], [2.999, 3.966, 8.809], [5.82, 7.874, 9.006], [6.12, 9.892, 9.043], [2.649, 2.18, 9.064], [5.779, 5.852, 9.092], [2.902, 5.868, 9.147], [5.954, 1.878, 9.182], [4.265, 1.059, 9.422], [4.561, 11.084, 9.419], [2.934, 9.998, 9.408], [4.387, 5.737, 10.266], [4.016, 3.998, 10.269], [7.254, 10.238, 10.516], [1.396, 1.83, 10.529], [1.571, 6.115, 10.928], [3.659, 8.837, 10.931], [2.963, 0.134, 11.164], [5.559, 7.635, 11.267], [5.325, 3.197, 11.282], [4.98, 0.884, 12.072], [3.815, 11.278, 12.076], [7.543, 8.415, 12.212], [1.497, 3.963, 12.224], [3.241, 2.434, 12.259], [3.547, 6.849, 12.311], [5.618, 9.813, 12.308], [5.482, 5.428, 12.408], [1.156, 1.693, 13.152], [7.642, 10.63, 13.311], [1.582, 6.194, 13.477], [3.41, 4.68, 13.489], [2.967, 0.236, 13.544], [5.213, 3.185, 13.587], [5.518, 7.65, 13.618], [3.667, 9.145, 13.576], [7.511, 8.415, 14.724], [3.856, 11.381, 14.609], [3.15, 2.453, 14.704], [5.35, 5.437, 14.815], [3.519, 6.911, 14.777], [5.697, 9.904, 14.757], [4.992, 0.969, 14.637], [1.37, 3.968, 14.69], [3.706, 9.163, 15.978], [2.99, 0.235, 15.972], [5.152, 3.19, 15.999], [1.524, 6.184, 15.973], [7.697, 10.66, 15.888], [1.156, 1.709, 15.853], [3.34, 4.682, 15.96], [5.516, 7.674, 16.02], [5.704, 9.919, 17.22], [4.984, 0.972, 17.205], [1.342, 3.935, 17.17], [3.519, 6.918, 17.226], [7.517, 8.426, 17.173], [3.877, 11.4, 17.125], [3.147, 2.446, 17.198], [5.343, 5.426, 17.248], [7.685, 10.645, 18.42], [1.161, 1.714, 18.439], [3.352, 4.689, 18.424], [5.52, 7.664, 18.424], [3.002, 0.236, 18.473], [5.145, 3.178, 18.478], [1.536, 6.183, 18.438], [3.705, 9.16, 18.399], [3.864, 11.397, 19.558], [3.152, 2.442, 19.695], [5.374, 5.438, 19.734], [7.503, 8.432, 19.603], [5.655, 9.887, 19.718], [4.987, 0.959, 19.784], [1.354, 3.951, 19.63], [3.558, 6.931, 19.71]]}, "structure_relaxed_in_r2scan": {"lattice_angstrom": [[5.808, 0.0, 0.0], [2.884, 11.902, 0.0], [1.338, 5.539, 36.689]], "species": ["Al", "Al", "Ni", "Ni", "Al", "Ni", "Ni", "Al", "Ni", "Ni", "Ni", "Ni", "Ni", "Ni", "Ni", "Al", "Al", "Al", "Al", "Al", "Ga", "Ga", "O", "O", "Ga", "O", "Ga", "O", "O", "O", "O", "O", "Ga", "Ga", "O", "O", "O", "O", "Ga", "Ga", "O", "Ga", "Ga", "O", "O", "Ga", "O", "O", "Ga", "O", "O", "O", "O", "O", "Ga", "O", "O", "Ga", "Ga", "Ga", "Ga", "Ga", "Ga", "Ga", "O", "O", "O", "O", "O", "O", "Ga", "Ga", "Ga", "Ga", "O", "O", "O", "O", "O", "O", "Ga", "Ga", "Ga", "Ga", "O", "O", "O", "O", "O", "O", "Ga", "Ga", "Ga", "Ga", "O", "O", "O", "O", "O", "O", "Ga", "Ga", "Ga", "Ga", "O", "O", "O", "O", "O", "O", "Ga", "Ga", "Ga", "Ga", "O", "O", "O", "O", "O", "O", "Ga", "Ga", "Ga", "Ga", "O", "O", "O", "O", "O", "O", "Ga", "Ga", "Ga", "Ga", "O", "O", "O", "O", "O", "O", "Ga", "Ga", "Ga", "Ga", "O", "O", "O", "O", "O", "O", "Ga", "O", "Ga", "Ga", "O", "O", "O", "Ga", "O", "O", "Al", "Ga", "O", "O", "O", "O", "O", "Ga", "Ga", "O", "Al", "O", "Al", "Al", "Ni", "Ga", "Ni", "Ni", "Ni", "Ni", "Ni", "Ni", "Ni", "Ni", "Ni", "Ni", "Ni", "Ni", "Ni", "Al", "Ni", "Al", "Al", "Ni", "Al", "Ni", "Ni", "Ni", "Ni", "Ni", "Ni", "Ni", "Ni", "Ni", "Ni", "Ni", "Ni", "Al", "Al", "Al", "Al", "Ni", "Ni", "Ni", "Ni", "Ni", "Ni", "Ni", "Ni", "Ni", "Ni", "Ni", "Ni", "Al", "Al", "Al", "Al", "Ni", "Ni", "Ni", "Ni", "Ni", "Ni", "Ni", "Ni"], "cartesian_positions_angstrom": [[4.204, 2.162, -15.822], [4.848, 11.041, -15.842], [2.205, 3.606, -15.859], [0.268, 0.839, -15.72], [6.132, 5.095, -15.761], [6.657, 9.612, -15.744], [4.406, 6.599, -15.727], [2.648, 8.168, -15.704], [2.327, 5.835, -14.889], [2.854, 10.587, -14.77], [4.656, 8.781, -14.618], [6.087, 3.09, -14.483], [3.768, 0.012, -14.482], [3.952, 4.148, -14.448], [6.415, 7.418, -14.335], [2.287, 1.915, -14.098], [5.648, 0.765, -13.436], [7.082, 9.628, -13.365], [4.383, 6.083, -13.355], [1.658, 4.932, -12.72], [4.038, 10.147, -12.866], [4.283, 3.177, -12.396], [2.962, 6.101, -12.168], [2.65, 2.033, -12.205], [3.164, 0.138, -12.126], [5.857, 5.759, -12.114], [5.809, 7.84, -12.01], [5.817, 9.905, -11.971], [5.628, 1.846, -12.024], [2.518, 9.537, -11.973], [4.456, 11.926, -10.842], [1.506, 3.988, -10.902], [1.266, 1.963, -10.743], [2.892, 7.088, -10.632], [4.538, 7.853, -10.574], [7.165, 11.848, -10.615], [4.254, 3.887, -10.604], [7.059, 7.927, -10.478], [5.751, 4.883, -10.466], [7.345, 9.972, -10.43], [2.735, 2.108, -9.201], [4.385, 10.919, -9.276], [4.337, 1.117, -9.205], [5.96, 1.982, -9.162], [2.856, 5.968, -9.143], [2.982, 4.051, -9.167], [5.923, 9.842, -9.051], [2.814, 9.956, -9.049], [5.688, 7.844, -9.008], [5.828, 5.908, -8.999], [4.402, 11.876, -7.671], [4.32, 0.094, -7.643], [1.573, 3.876, -7.632], [4.17, 3.972, -7.605], [2.87, 6.99, -7.596], [7.12, 8.022, -7.562], [4.47, 7.891, -7.545], [1.357, 1.886, -7.634], [7.352, 10.059, -7.553], [5.784, 4.823, -7.523], [4.354, 10.867, -6.121], [4.355, 1.08, -6.09], [2.978, 4.043, -6.075], [5.71, 7.851, -6.054], [2.743, 9.987, -6.065], [5.969, 1.957, -6.093], [5.932, 9.862, -6.077], [2.761, 2.058, -6.089], [2.836, 5.974, -6.071], [5.844, 5.91, -6.058], [5.802, 4.873, -4.557], [2.89, 7.029, -4.557], [7.328, 10.013, -4.557], [1.364, 1.888, -4.557], [4.192, 3.996, -4.557], [4.5, 7.906, -4.557], [1.58, 3.888, -4.557], [7.111, 8.013, -4.557], [4.309, 0.045, -4.557], [4.382, 11.857, -4.557], [4.339, 10.824, -3.038], [4.352, 1.078, -3.038], [2.982, 4.062, -3.038], [5.709, 7.839, -3.038], [2.729, 9.947, -3.038], [5.962, 1.955, -3.038], [5.926, 9.839, -3.038], [2.766, 2.062, -3.038], [2.847, 5.996, -3.038], [5.844, 5.906, -3.038], [5.802, 4.873, -1.519], [2.89, 7.029, -1.519], [7.328, 10.013, -1.519], [1.364, 1.888, -1.519], [4.192, 3.996, -1.519], [4.5, 7.906, -1.519], [1.58, 3.888, -1.519], [7.111, 8.013, -1.519], [4.309, 0.045, -1.519], [4.382, 11.857, -1.519], [4.339, 10.824, 0.0], [4.352, 1.078, 0.0], [2.982, 4.062, 0.0], [5.709, 7.839, 0.0], [2.729, 9.947, 0.0], [5.962, 1.955, 0.0], [5.926, 9.839, 0.0], [2.766, 2.062, 0.0], [2.847, 5.996, 0.0], [5.844, 5.906, 0.0], [5.802, 4.873, 1.519], [2.89, 7.029, 1.519], [7.328, 10.013, 1.519], [1.364, 1.888, 1.519], [4.192, 3.996, 1.519], [4.5, 7.906, 1.519], [1.58, 3.888, 1.519], [7.111, 8.013, 1.519], [4.309, 0.045, 1.519], [4.382, 11.857, 1.519], [4.339, 10.824, 3.038], [4.352, 1.078, 3.038], [2.982, 4.062, 3.038], [5.709, 7.839, 3.038], [2.729, 9.947, 3.038], [5.962, 1.955, 3.038], [5.926, 9.839, 3.038], [2.766, 2.062, 3.038], [2.847, 5.996, 3.038], [5.844, 5.906, 3.038], [5.802, 4.873, 4.557], [2.89, 7.029, 4.557], [7.328, 10.013, 4.557], [1.364, 1.888, 4.557], [4.192, 3.996, 4.557], [4.5, 7.906, 4.557], [1.58, 3.888, 4.557], [7.111, 8.013, 4.557], [4.309, 0.045, 4.557], [4.382, 11.857, 4.557], [4.371, 10.839, 6.119], [4.337, 1.06, 6.132], [2.964, 4.06, 6.003], [5.72, 7.842, 6.053], [2.744, 9.979, 6.087], [5.95, 1.948, 6.066], [5.952, 9.84, 6.077], [2.745, 2.043, 6.058], [2.856, 6.002, 6.087], [5.861, 5.91, 6.071], [7.386, 10.105, 7.587], [4.209, 3.956, 7.457], [1.324, 1.824, 7.564], [5.811, 4.838, 7.577], [7.175, 8.012, 7.617], [1.599, 3.905, 7.574], [4.505, 7.911, 7.578], [2.914, 6.99, 7.65], [4.401, 11.824, 7.666], [4.341, 0.12, 7.714], [3.028, 3.953, 8.805], [5.784, 7.904, 9.007], [6.064, 9.888, 9.019], [2.664, 2.179, 9.041], [5.797, 5.869, 9.078], [2.914, 5.848, 9.139], [5.974, 1.858, 9.144], [4.277, 1.047, 9.451], [4.493, 11.068, 9.41], [2.82, 10.036, 9.257], [4.419, 5.725, 10.271], [4.111, 3.989, 10.202], [7.215, 10.228, 10.508], [1.414, 1.859, 10.497], [1.564, 6.101, 10.83], [3.635, 8.866, 10.993], [2.885, 0.118, 11.164], [5.541, 7.639, 11.273], [5.291, 3.122, 11.321], [4.905, 0.809, 12.026], [3.739, 11.21, 12.006], [7.519, 8.441, 12.218], [1.489, 3.966, 12.153], [3.2, 2.416, 12.321], [3.539, 6.817, 12.296], [5.601, 9.797, 12.329], [5.469, 5.418, 12.424], [1.079, 1.673, 13.065], [7.601, 10.621, 13.322], [1.57, 6.217, 13.459], [3.382, 4.669, 13.475], [2.907, 0.225, 13.556], [5.184, 3.183, 13.627], [5.494, 7.646, 13.617], [3.634, 9.133, 13.602], [7.472, 8.401, 14.74], [3.815, 11.373, 14.589], [3.126, 2.456, 14.726], [5.326, 5.438, 14.822], [3.498, 6.909, 14.774], [5.656, 9.895, 14.756], [4.944, 0.956, 14.61], [1.35, 3.986, 14.662], [3.666, 9.154, 15.996], [2.955, 0.232, 15.978], [5.138, 3.189, 16.011], [1.506, 6.179, 15.973], [7.661, 10.653, 15.864], [1.119, 1.7, 15.792], [3.325, 4.682, 15.954], [5.485, 7.667, 16.028], [5.671, 9.909, 17.209], [4.956, 0.962, 17.179], [1.334, 3.927, 17.145], [3.499, 6.906, 17.224], [7.484, 8.41, 17.181], [3.847, 11.392, 17.096], [3.122, 2.439, 17.175], [5.333, 5.416, 17.262], [7.66, 10.628, 18.391], [1.136, 1.703, 18.39], [3.342, 4.687, 18.417], [5.497, 7.649, 18.436], [2.993, 0.232, 18.466], [5.123, 3.161, 18.475], [1.527, 6.181, 18.462], [3.676, 9.128, 18.414], [3.832, 11.391, 19.485], [3.12, 2.441, 19.637], [5.359, 5.444, 19.76], [7.472, 8.429, 19.6], [5.616, 9.881, 19.684], [4.96, 0.944, 19.812], [1.325, 3.95, 19.569], [3.541, 6.925, 19.732]]}}], "notes_on_the_results": {"notes": ["in cells 1 and 2 one or more of the contact's atoms have at least four O neighbours, as in their oxide, which the mixed layer's thickness can miss; the barrier is that of this reacted interface", "at electron barriers under 0.31 eV the Fermi level is inside r²SCAN's own conduction band, whose electrons may hold the barrier up", "in all of its cells the two crystals have mixed, so the interface isn't abrupt: the barrier there is that of the mixed layer found, and not of the contact's own crystal and face, and the interface energy includes the heat of that reaction, as far as this thin cell and short search let it go", "the search could add or remove atoms at the chemical potentials given, as if from a reservoir, and the interface energy includes what that gained; had the two crystals been their only source, with pure elements left over, the same cells would give 1.78 J/m², or less if those elements reacted in turn", "the valence edge is the highest level on the k-mesh, without spin–orbit coupling, so the gap and the hole barrier may be a little over this method's converged values"]}, "run_times": ["structure search with the learned potential PET-MAD, 2 runs (235 to 245 atoms): 876 to 1,383 s each on 16 vCPUs (AMD EPYC, Intel Xeon).", "r²SCAN relaxation, 2 runs (235 to 245 atoms): 1,302 to 2,154 s each on 16 vCPUs (Intel Xeon).", "r²SCAN single point (245 atoms): 9,198 s on 60 vCPUs (Intel Xeon).", "r²SCAN single point (235 atoms): 504 s on 60 vCPUs (Intel Xeon)."]}